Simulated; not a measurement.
{"property": "energy of a planar fault in a random alloy", "host": "GaN", "host_structure": "wurtzite", "alloy": "Ga(1−x)In(x)N at x = 0.25", "fault": "I2 stacking fault on (0 0 0 1)", "series": ["The I2 stacking fault on (0 0 0 1) in wurtzite Ga(1−x)In(x)N"], "definition": "The energy is the excess over the same cell before it slips, for each unit of area. It's the mean over six planes, each slipped in turn in its three directions, with no atoms changing places, and so with no segregation. The alloy is taken as random, in the host's structure, and needn't be stable so.", "method": "r²SCAN, with plane waves and PAW, in a leaning periodic cell of 144 atoms with no vacuum, and one fault in its 16 Å. The cell is a special quasirandom one of our own making, with as many guests in each plane, annealed so that their pairs, and the changes in those on slipping, are near a random alloy's. Its volume and c/a and atoms were relaxed. After each slip the atoms and the cell's height relaxed again. The plane waves faded out smoothly about a cutoff of 510 eV, with Gaussian smearing of 0.02 eV, and energies are taken to zero width. It was relaxed on 2×2×1 k-points, and its energy is on 3×3×2. The DFT code's search for lower electronic states ran on each final structure, and included magnetic ones. HSE06 and PBEsol repeated every slip as single points on r²SCAN's structures, at 480 and 480 eV. The structures were scaled by 1.000 for PBEsol, which brings the pure host to that functional's own volume. HSE06 took the coarser mesh, and its energies add r²SCAN's change from that to the finer one. There is no spin–orbit coupling, and no vibration or temperature. r²SCAN took 3 such cells, from different seeds, and the energy is their mean. The other methods took the first alone, and add r²SCAN's change from that to the mean. The details below are the first's.", "known_errors": "The changes from the pure host missed their check against six measured alloys, of Cu, Ag, Ni and Ge. All fell, as measured, but five fell too far, and the median error was 91% (19 mJ/m²). In Cu that can take the energy below zero, where the measured ones stay positive. The one semiconductor was GeSi, whose measured change is within its own error. Real alloys needn't be random. Denser k-meshes moved three metallic alloys' energies by about 2 mJ/m² or less, which is up to a third of a small one. Six pure metals in this short cell were within 3 mJ/m² of their own records, which is 16% for Ag. Dilute cells from different seeds can be alike, and then understate the error.", "fault_energy_mJ_per_m2": {"r2SCAN": 59.4, "HSE06": 75.6, "PBEsol": 48.0}, "agreement": "The methods agree on the sign. They span 27.6, or 45% of their mean size.", "by_cell_r2SCAN_mJ_per_m2": [61.1, 60.2, 56.9], "by_slip_mJ_per_m2": {"r2SCAN": [80.0, 68.0, 58.1, 74.6, 81.1, 46.2, 67.3, 42.9, 52.3, 50.2, 47.1, 67.9, 44.7, 45.8, 64.7, 81.9, 70.6, 56.9], "HSE06": [95.5, 83.9, 74.3, 89.9, 96.2, 62.5, 82.8, 59.9, 68.8, 67.0, 64.0, 84.3, 61.7, 62.5, 80.5, 97.7, 86.5, 73.3], "PBEsol": [67.2, 56.0, 46.3, 61.9, 68.2, 35.8, 55.9, 32.9, 41.5, 40.3, 38.0, 57.7, 34.1, 35.0, 52.9, 68.2, 58.2, 45.2]}, "standard_deviation_of_single_slips_r2SCAN_mJ_per_m2": 13.5, "at_the_fault_r2SCAN": {"on_the_coarser_mesh_mJ_per_m2": 67.0, "expansion_along_the_normal_ang": 0.016, "bonds_across_a_plane": {"Ga–N": {"count": 27.0, "mean_ang": 1.962}, "In–N": {"count": 9.0, "mean_ang": 2.131}}}, "before_the_slip_r2SCAN": {"a_ang": 3.273, "c_ang": 5.317, "a_over_the_host's": 1.0281, "bonds_in_the_cell": {"Ga–N": {"count": 216.0, "mean_ang": 1.962}, "In–N": {"count": 72.0, "mean_ang": 2.13}}, "mean_bader_charges_e": {"Ga": 1.66, "In": 1.57, "N": -1.64}, "cell_ang": [[9.819, -5.669, 0.0], [0.0, 11.338, 0.0], [0.0, 0.0, 15.95]], "atoms_ang": ["Ga 1.606 0.911 0.288", "Ga 3.184 3.803 0.306", "Ga 4.849 0.989 0.308", "In 6.565 3.797 0.309", "In 8.209 0.955 0.308", "Ga 0.060 9.472 0.330", "Ga 1.667 6.643 0.322", "Ga 3.186 -1.897 0.328", "Ga 4.853 6.655 0.341", "In 6.543 -1.947 0.360", "Ga 8.221 -4.775 0.362", "Ga 0.029 3.739 0.338", "N 1.492 0.824 2.254", "N 3.140 3.864 2.234", "N 5.049 1.048 2.238", "N 6.688 3.715 2.428", "N 8.204 0.927 2.461", "N -0.022 9.425 2.306", "N 1.615 6.654 2.314", "N 3.116 -1.928 2.279", "N 4.907 6.820 2.292", "N 6.688 -1.954 2.477", "N 8.161 -4.781 2.349", "N -0.021 3.745 2.346", "In 3.217 1.872 2.951", "In 4.920 4.787 2.956", "Ga 6.596 1.891 3.053", "Ga 8.232 4.696 3.017", "Ga -0.015 7.584 2.978", "Ga 1.563 -0.997 2.977", "Ga 3.251 7.600 2.964", "In 4.886 -0.947 2.984", "Ga 6.584 -3.793 3.027", "Ga 8.213 -0.936 3.044", "Ga -0.034 1.825 2.951", "Ga 1.580 4.769 2.886", "N 3.282 1.722 5.076", "N 5.058 4.820 5.080", "N 6.481 1.926 5.027", "N 8.198 4.692 4.982", "N -0.128 7.655 4.933", "N 1.640 -1.028 4.968", "N 3.424 7.651 4.925", "N 4.883 -0.926 5.119", "N 6.591 -3.770 5.015", "N 8.052 -0.839 5.014", "N 0.026 1.689 4.937", "N 1.668 4.745 4.801", "Ga 1.670 0.813 5.636", "In 3.319 3.764 5.689", "Ga 4.930 0.919 5.717", "Ga 6.587 3.800 5.671", "Ga 8.126 1.043 5.625", "Ga -0.015 9.467 5.640", "In 1.643 6.687 5.626", "Ga 3.290 -1.883 5.668", "Ga 4.952 6.660 5.662", "Ga 6.496 -1.877 5.622", "Ga 8.177 -4.801 5.589", "In -0.011 3.739 5.570", "N 1.825 0.814 7.601", "N 3.295 3.766 7.817", "N 4.948 0.955 7.683", "N 6.532 3.812 7.655", "N 8.188 1.180 7.598", "N 0.029 9.463 7.619", "N 1.629 6.640 7.764", "N 3.280 -1.931 7.647", "N 4.752 6.534 7.621", "N 6.409 -1.838 7.566", "N 8.171 -4.887 7.529", "N 0.164 3.859 7.698", "Ga 3.329 1.872 8.304", "Ga 4.912 4.718 8.341", "Ga 6.524 1.964 8.284", "Ga 8.198 4.662 8.281", "Ga 0.028 7.622 8.303", "Ga 1.673 -1.017 8.273", "Ga 3.253 7.559 8.324", "Ga 4.860 -0.925 8.304", "In 6.511 -3.818 8.327", "In 8.161 -0.853 8.233", "In 0.062 1.809 8.247", "Ga 1.718 4.781 8.373", "N 3.348 1.964 10.252", "N 4.941 4.760 10.341", "N 6.439 1.995 10.242", "N 8.203 4.684 10.271", "N 0.120 7.606 10.264", "N 1.653 -1.097 10.227", "N 3.303 7.565 10.286", "N 4.870 -0.927 10.319", "N 6.535 -3.804 10.487", "N 8.044 -0.984 10.337", "N -0.105 1.775 10.345", "N 1.762 4.815 10.313", "In 1.682 0.878 11.013", "Ga 3.305 3.799 10.936", "Ga 4.900 1.003 10.910", "Ga 6.562 3.814 10.932", "In 8.168 1.011 11.002", "Ga 0.029 9.432 10.934", "Ga 1.693 6.653 10.961", "Ga 3.259 -1.935 10.928", "Ga 4.866 6.625 10.956", "Ga 6.495 -1.885 10.981", "Ga 8.174 -4.806 10.987", "In 0.014 3.774 10.995", "N 1.654 0.905 13.148", "N 3.104 3.713 12.908", "N 4.882 1.136 12.874", "N 6.691 3.752 12.914", "N 8.220 0.961 13.145", "N 0.037 9.415 12.916", "N 1.602 6.589 12.951", "N 3.128 -1.948 12.896", "N 4.748 6.695 12.882", "N 6.652 -1.783 12.926", "N 8.349 -4.832 12.933", "N 0.010 3.738 13.126", "Ga 3.238 1.917 13.648", "In 4.870 4.701 13.589", "Ga 6.547 1.905 13.571", "Ga 8.289 4.683 13.589", "Ga 0.048 7.582 13.628", "Ga 1.602 -0.984 13.641", "Ga 3.187 7.566 13.606", "In 4.846 -0.881 13.598", "In 6.585 -3.815 13.565", "Ga 8.242 -0.940 13.647", "Ga 0.027 1.857 13.694", "Ga 1.596 4.732 13.646", "N 3.219 1.921 15.640", "N 4.756 4.798 15.731", "N 6.408 1.821 15.491", "N 8.340 4.756 15.557", "N 0.146 7.655 15.586", "N 1.634 -0.942 15.603", "N 3.266 7.590 15.593", "N 4.760 -0.891 15.745", "N 6.554 -3.984 15.692", "N 8.299 -1.043 15.574", "N -0.008 1.871 15.667", "N 1.602 4.762 15.629"]}, "run_times": ["r²SCAN relaxation of the perfect crystal, in the DFT code (4 atoms): 12 s on 8 vCPUs (AMD EPYC).", "r²SCAN relaxation and single point of the perfect alloy, in the DFT code, 3 runs (144 atoms): 387 to 614 s each on 16 vCPUs (AMD EPYC).", "r²SCAN relaxation and single point of the alloy, slipped on one plane, in the DFT code, 54 runs (144 atoms): 336 to 645 s each on 16 vCPUs (AMD EPYC).", "HSE06 single points on r²SCAN's structures, in the DFT code (144 atoms): 190 s on one H200.", "PBEsol search for the perfect crystal's volume, in the DFT code (4 atoms): 4 s on 8 vCPUs (AMD EPYC).", "PBEsol single points on r²SCAN's structures, in the DFT code, 19 runs (144 atoms): 155 to 221 s each on 16 vCPUs (AMD EPYC)."]}